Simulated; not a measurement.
{"formula": "CoPd", "space_group": "P4/mmm", "property": "magnetic ground state among collinear orders", "method": {"name": "r²SCAN", "program": "dft", "known_error": "On metals of V to Ni other than oxides and halides in our tests, it told rightly whether a magnet has a net moment or is an antiferromagnet in 82 of 96, made strong magnets' net moments 14% too large on average, and gave moments to 13 of 22 that have no magnetic order. Its competing phases and elements may have used one too. Put on one zero, their energies agreed within 0.13 meV per atom in nine of ten, but about one magnetic run in fifty ended in another state."}, "notes": ["The moments are spins alone, and a site's is that within a sphere whose radius is about 0.4 of its atom's shortest bond.", "Moments that are too large can reverse the polarisation's sign, as they do in iron.", "r²SCAN puts the magnetic metals Cr, Fe and Co too low in energy beside many of their compounds, so one that has been made can seem unstable, most of all where that element is among its competing phases.", "In our tests r²SCAN made most magnetic metals' net moments too large, a few by over half. A weak moment can be several times too large, and even a large one may not be real."], "caution": "Some of these results are doubtful; see the notes after them.", "values": {"magnetic_order": "ferromagnetic", "kind_of_order_is_decided_in_this_method": true, "net_moment_μB_per_formula_unit": 2.38, "magnetisation_T": 1.06, "site_moments_μB": {"Co": 2.17, "Pd": 0.37}, "spin_polarisation_at_fermi_level_percent": -64, "list_of_orders": [{"order": "parallel spins", "energy_meV_per_magnetic_atom": 0}, {"order": "spins opposed in none of the Co–Co pairs at 2.64 Å, none at 3.73 Å and all at 3.76 Å", "energy_meV_per_magnetic_atom": 78}, {"order": "spins opposed in 1/4 of the Co–Co pairs at 2.64 Å, half at 3.73 Å and none at 3.76 Å", "energy_meV_per_magnetic_atom": 107}, {"order": "spins opposed in half of the Co–Co pairs at 2.64 Å, all at 3.73 Å and none at 3.76 Å", "energy_meV_per_magnetic_atom": 129}, {"order": "spins opposed in all of the Co–Co pairs at 2.64 Å, none at 3.73 Å and all at 3.76 Å", "energy_meV_per_magnetic_atom": 230}]}, "measured": ["Measured on CoPd (alloy, Fm-3m): ordered moment 2 μB (for Co, neutron diffuse scattering).", "Measured on CoPd (alloy, Fm-3m): ordered moment 0.35 μB (for Pd, neutron diffuse scattering).", "Measured on CoPd (phase not stated): ordered moment 1.97 μB (for Co, neutron diffraction).", "Measured on PdCo (Fm-3m): saturation moment per atom 1.16 μB (extrapolated to 0 K and infinite field, magnetic induction).", "Measured on CoPd (phase not stated): saturation moment per atom 1.16 μB.", "Measured on CoPd (alloy, Fm-3m): saturation moment per atom 1.165 μB (magnetic induction)."], "structure": {"cell": {"a": 2.64, "c": 3.765}, "sites": [["Co", "1a", 0, 0, 0], ["Pd", "1d", 0.5, 0.5, 0.5]], "relaxed_in": "r²SCAN", "starting_structure": "a calculated one from the Alexandria database"}, "ground_state": {"method": "r²SCAN", "program": "dft", "energy_above_hull_meV_per_atom": 78}, "notes_on_the_results": {"notes": ["By their coarse meshes of k-points, the list's energies can be several meV off.", "The polarisation is averaged over about 0.1 eV, and is negative since it favours the minority spin.", "This is the lowest state found from 11 collinear starts. The list's distances and energies, per Co, are from rougher runs with fewer k-points, on the structure relaxed from parallel spins. With the two compared states relaxed and with the full k-points, the best other state lies 72 meV per Co higher. The list leaves out further states, from +130 up."]}}